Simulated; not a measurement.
{"formula": "SrPtSn2Ge", "space_group": "I4mm", "property": "optical response and colour of a metal", "method": {"name": "r²SCAN", "program": "dft", "known_error": "In our tests on 21 metals, its reflectance near 633 nm missed the measured one by 4 percentage points in the median, but by 19 to 28 in copper, TiN and AuAl₂, and in an earlier test by 38 in VN."}, "notes": ["The spectrum is that of independent particles, without local fields or spin–orbit coupling. The free electrons' damping isn't calculated, but taken as 0.1 eV. The transitions between bands are smeared by 0.1 eV, and their lifetimes, which would smooth peaks and dips, are left out.", "A reflectance is a flat surface's at normal incidence, and the colour is that of its mirror reflection in daylight. They and ε are means over polarisations. The film is free-standing and has that mean ε, and the sunlight is AM1.5G. The sphere is far smaller than the wavelength, and a value for a range is a mean over photon energy. The dip is the lowest clear local minimum from 390 to 750 nm, and its place is only rough.", "The lowest plasmon is taken as the first energy at which ε₁ rises through zero with an ε₂ under 2, or under 5 if that zero is sharp. The strongest peak of energy loss can lie far higher. Over 8 eV ε₁ often grazes zero, so the plasmon can be many eV wide, and another zero could have counted. Its energy hasn't been tested against measurement."], "structure": {"cell": {"a": 4.724, "c": 10.843}, "sites": [["Sr", "2a", 0, 0, 0], ["Pt", "2a", 0, 0, 0.3606], ["Sn", "4b", 0, 0.5, 0.243], ["Ge", "2a", 0, 0, 0.5843]], "relaxed_in": "r²SCAN", "starting_structure": "a calculated one from the Open Quantum Materials Database"}, "values": {"unscreened_plasma_energy_of_free_electrons_eV": 3.9, "least_unscreened_plasma_energy_over_polarisations_eV": 3.73, "polarisation_of_plasmon_and_onset": "none, as they are those of the mean ε", "lowest_plasmon_eV": 13.22, "interband_onset_eV": null, "reflectance_percent": {"450 nm": 58, "550 nm": 54, "633 nm": 54, "650 nm": 53}, "permittivity_at_633_nm": {"ε1": 4.0, "ε2": 23}, "dip_in_reflectance": {"wavelength_nm": 690, "reflectance_percent": 53}, "interband_ε2": {"0.5 eV": 48, "0.75 eV": 50, "1 eV": 38, "1.25 eV": 25, "1.5 eV": 18, "2 eV": 23, "3 eV": 15, "5 eV": 6.2}, "colour_CIELAB": {"L*": 79, "a*": 1, "b*": -3, "C*": 3}, "sunlight_absorbed_by_an_opaque_piece_percent": 42, "daylight_through_a_10_nm_film_percent": 20, "width_of_hyperbolic_range_eV": 0.0, "absorption_of_a_small_sphere_in_water_um2_per_um3": {"400 to 700 nm": 13, "700 to 1350 nm": 5.2}, "mean_interband_ε2_from_800_to_2500_nm": 36}, "ground_state": {"method": "r²SCAN", "program": "dft", "energy_above_hull_meV_per_atom": 0, "magnetic_order": "none"}, "notes_on_the_results": {"notes": ["The free electrons' plasma energy is 3.90 eV (4.0 across c and 3.7 along c). The mean ε₁ first rises through zero at 1.48 eV, but with an ε₂ of 19 that is too damped to count as a plasmon. The lowest zero that is sharp, or has little loss, is the plasmon at 13.22 eV.", "Up to 8 eV, the mean ε₂ of the transitions between bands has a local peak of 51 at 0.6 eV. It is already over 1 at 0.3 eV, the lowest energy that is looked at, so no onset is given. A clear window, in which it stays under 1 just above the plasmon, is looked for only where the plasmon lies under 5 eV.", "At 633 nm, depending on the polarisation, it reflects 53% across c and 56% along c, a contrast of 3 points.", "The absorption of a small sphere of it in water has no strong, clear peak between 0.5 and 5 eV, but rises to 85 μm² per μm³ by 5 eV. The sphere's plasmon needs ε₁ near −3.5 and a small ε₂.", "From 0.83 eV to 1.83 eV, ε₁ is negative for one polarisation and positive for another. But to count as hyperbolic it has to be larger in size than ε₂ in both, and no such range is 0.05 eV wide. Within that stretch it comes nearest at 1.28 eV, where ε is −18 + 28i across c and 10 + 16i along c."]}, "run_times": {"this_property": ["r²SCAN single point with independent-particle optics (5 atoms, 512 k-points, 45 empty bands): 5.1 min on 4 vCPUs (AMD EPYC)."]}}